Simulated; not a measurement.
{"formula": "CaVO3", "space_group": "R-3c", "property": "relaxed structure and formation energy", "method": {"name": "r²SCAN", "program": "dft", "known_error": "On oxides and halides in our tests, it missed measured formation enthalpies by 0.07 eV per atom and volumes by 1% on average. Its competing phases and elements may have used any of our builds. Put on one zero, their energies agreed within 0.13 meV per atom in nine of ten, but about one magnetic run in fifty ended in another state."}, "notes": ["A learned potential took the relaxation's first steps, and DFT finished it. No distortion of lower symmetry was looked for, except any that an order of spins or orbitals brings, so the crystal may be unstable against one.", "The hull is built from a list of measured and predicted phases of these elements, in the same method. Most of those were relaxed by a learned potential and then loosely by DFT, which in a few left the potential's cell as it was.", "In our tests the cohesive energies of 22 transition metals missed by 0.4 eV per atom on average, and a compound carries its elements' errors in proportion.", "The states at the Fermi level are averaged over about 0.1 eV.", "The formation energy is relative to fcc Ca, bcc V and O₂ molecules.", "Without a U, r²SCAN can turn an insulating oxide or halide with moments into a metal.", "r²SCAN can give a metal moments that are too large, or that the real one lacks, and can choose the wrong order."], "caution": "Some of these results are doubtful; see the notes after them.", "structure": {"cell": {"a": 5.344, "c": 12.956}, "sites": [["Ca", "6a", 0, 0, 0.25], ["V", "6b", 0, 0, 0], ["O", "18e", 0.4416, 0, 0.25]], "relaxed_in": "r²SCAN", "before_relaxation": {"source": "a calculated one from the Open Quantum Materials Database", "space_group": "R-3c", "cell": {"a": 5.422, "c": 12.87}, "sites": [["Ca", "6a", 0, 0, 0.25], ["V", "6b", 0, 0, 0], ["O", "18e", 0.4283, 0, 0.25]]}}, "values": {"formation_energy_eV_per_atom": -3.016, "energy_above_hull_meV_per_atom": 8, "cohesive_energy_eV_per_atom": 6.07, "band_gap_eV": 0.0, "states_at_fermi_level_per_eV_per_atom": 0.3, "unenhanced_sommerfeld_coefficient_mJ_per_K2_per_mol_of_atoms": 0.7, "density_g_per_cm3": 4.32, "volume_Å3_per_atom": 10.68, "magnetic_order": "ferromagnetic", "kind_of_order_is_decided_in_this_method": false, "net_moment_μB_per_formula_unit": 1.0, "dimensions_of_bonding": 3, "is_polar": false, "nearest_neighbours_Å": {"V–O": 1.91, "Ca–O": 2.36}, "neighbours": {"Ca": "9 O (3 at 2.36 and 6 at 2.67 Å) [3 more O at 2.98 Å]", "V": "6 O at 1.91 Å [VO₆ octahedron]", "O": "2 V at 1.91 Å (161° apart) and 3 Ca (1 at 2.36 and 2 at 2.67 Å)"}, "shortest_distances_of_other_pairs_Å": {"Ca–V": 3.24, "Ca–Ca": 3.77, "V–V": 3.77}, "lowest_mixture_of_other_formulas": [{"formula": "Ca5V3O12", "space_group": "Pnma", "share_of_atoms": 0.571, "formation_energy_eV_per_atom": -3.093, "structure_is_from": "the Materials Project"}, {"formula": "CaV2O5", "space_group": "Pmmn", "share_of_atoms": 0.229, "formation_energy_eV_per_atom": -2.916, "structure_is_from": "the Materials Project"}, {"formula": "CaV2O4", "space_group": "Pnma", "share_of_atoms": 0.2, "formation_energy_eV_per_atom": -2.872, "structure_is_from": "the Materials Project"}], "energy_above_that_mixture_meV_per_atom": -7}, "measured": ["Measured on CaVO3 (Pnma): Sommerfeld coefficient 1.85 mJ/(K² mol of atoms) (below 20 K, by heat-pulse calorimetry, on a polycrystal).", "Measured on CaVO3 (perovskite type, Pnma): density 4.291 g/cm³ (X-ray cell volume)."], "notes_on_the_results": {"notes": ["Through its 9 O, Ca shares faces with 2 V, edges with 6 Ca and 6 V, and corners with 6 Ca. Through its 6 O, V shares faces with 2 Ca, edges with 6 Ca, and corners with 6 V (V–O–V 161°).", "The crystal lies 8 meV per atom above another structure of this formula, one from the Materials Project in space group Pnma. That structure has a formation energy of −3.023 eV per atom and 10.6 Å³ per atom, and is listed with 20 atoms in its primitive cell. On its own mesh of k-points, that structure's gap is zero in r²SCAN (a full calculation may find another magnetic order, and a gap that differs by about 1 eV). The Materials Project or the COD lists a sample in that space group.", "The magnetic order is undecided, since the lowest states are too close to rank with confidence.", "The V ions lie on a symmetry axis and, by a rough count from the net moment, may have their d level partly filled, and no run started from a Jahn–Teller distortion that alternates from ion to ion. So r²SCAN could have missed a gap that needs such a distortion, or an order of the orbitals or charges.", "Its electrons could fill whole bands, but these overlap the next by at least 1.53 eV."]}, "run_times": {"relaxation_and_ground_state": ["The learned potential PET-OMat, first guess at the structure, which DFT may not use (10 atoms): 7 s on 4 vCPUs (Intel Xeon).", "r²SCAN single point, 7 runs: from 7 s (10 atoms, 7×7×7 k-mesh, light settings) to 19 s (20 atoms, 36 k-points, spin-polarised) on 4 vCPUs (Intel Xeon), summing to 84 s.", "r²SCAN single point, 10 runs (spin-polarised): from 8 s (20 atoms, 200 k-points, light settings) to 43 s (40 atoms, 128 k-points, light settings) on 16 vCPUs, summing to 3.5 min.", "r²SCAN relaxation, 7 runs (spin-polarised): from 13 s (10 atoms, 7×7×7 k-mesh, 6 steps) to 51 s (20 atoms, 420 k-points, 9 steps) on 16 vCPUs (AMD EPYC), summing to 4.5 min.", "r²SCAN single point (10 atoms, 7×7×7 k-mesh, spin-polarised, light settings): 35 s on 4 vCPUs (Intel Xeon).", "r²SCAN single point with band energies, 2 runs (10 atoms, 1,024 k-points, spin-polarised): 9 s (bands at 9 k-points) and 14 s (bands at 209 k-points) on 16 vCPUs.", "Together these used 2.4 vCPU-hours."]}}